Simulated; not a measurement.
{"formula": "SrAu3Zn2", "space_group": "P6/mmm", "property": "plasma frequency and Fermi velocity", "method": {"name": "r²SCAN", "program": "The DFT code and BoltzTraP2 26.3.1", "known_error": "In our tests on 28 metals, its plasma frequencies missed the measured ones by 13% in the median and were mostly too high, most of all in the magnets Fe and FeSn, at 1.7 and 2.6 times the measured."}, "notes": ["BoltzTraP2 interpolated the bands from 144 irreducible k-points. The sums over the Fermi surface are at 300 K, without spin–orbit coupling. The plasma frequency is Drude's, unscreened. All electrons are taken to have one mean free path λ, which isn't calculated. Correlations that make electrons heavier are left out."], "values": {"plasma_frequency_eV": 6.55, "rms_fermi_velocity_1e5_m_per_s": 10.3, "resistivity_times_mean_free_path_1e-16_ohm_m2": 12.5, "lowest_plasma_frequency_eV": 5.43, "highest_plasma_frequency_eV": 8.34, "resistivity_times_mean_free_path_along_best_axis_1e-16_ohm_m2": 8.25, "resistivity_times_mean_free_path_along_worst_axis_1e-16_ohm_m2": 16.9}, "structure": {"cell": {"a": 5.868, "c": 4.055}, "sites": [["Sr", "1a", 0, 0, 0], ["Au", "3g", 0.5, 0, 0.5], ["Zn", "2c", "1/3", "2/3", 0]], "relaxed_in": "r²SCAN", "starting_structure": "a calculated one from the Alexandria database"}, "ground_state": {"method": "r²SCAN", "program": "dft", "energy_above_hull_meV_per_atom": 54, "magnetic_order": "none"}, "notes_on_the_results": {"notes": ["The plasma frequency is 5.43 eV in the ab plane and 8.34 along c, with a root mean square of 6.55. On their own k-mesh, these sums have 0.31 states per eV and atom at the Fermi level.", "The resistivity times λ is 16.9 × 10⁻¹⁶ Ω m² in the ab plane and 8.25 along c, with a harmonic mean of 12.5.", "The remaining notes are on the crystal's structure and ground state.", "Another structure of this formula, one from Alexandria in space group Cmcm, lies 46 meV per atom below the crystal.", "Spin–orbit coupling takes the ground state's density of states at the Fermi level from 0.33 to 0.40 per eV per atom."]}, "run_times": {"this_property": ["r²SCAN single point with band energies, 2 runs (6 atoms, 490 k-points): 18 s (bands at 70 k-points) and 18 s (bands at 144 k-points) on 4 vCPUs (Intel Xeon).", "r²SCAN single point with band energies (6 atoms, 490 k-points, bands at 320 k-points): 7 s on 16 vCPUs (AMD EPYC).", "BoltzTraP2, band interpolation and Boltzmann transport, 2 runs (6 atoms, 5 bands): 9 s (144 irreducible k-points) and 10 s (70 irreducible k-points) on 4 vCPUs (AMD EPYC).", "Together these used 5.5 vCPU-minutes."]}}